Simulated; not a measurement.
{"formula": "Sr2SbO2Se2", "space_group": "C2/m", "property": "Bader charges", "method": {"name": "r²SCAN, with Bader's analysis of the density", "program": "our DFT code", "known_error": "In our tests on over 100 crystals, our DFT code's and VASP's mean charges of an element differed by 0.01 e in the median, and by about 0.3 e at most, in perchlorates, where our DFT code's match a calculation with all the electrons."}, "notes": ["A Bader charge is not an oxidation state: in a salt it's usually smaller, and in an alloy it also counts how the atoms share the space.", "Our own script averages the atoms' charges, and gives any maximum of the density on a bond between two like atoms of a non-metal or metalloid to those atoms.", "Electrons between the atoms, as in an electride, count as an atom's unless the density has a maximum there.", "The values leave out spin–orbit coupling."], "values": {"mean_charges_e": {"Sr": 1.57, "Sb": 1.68, "O": -1.37, "Se": -1.04}, "mean_basin_volumes_Å3": {"Sr": 18.6, "Sb": 16.8, "O": 15.4, "Se": 35.1}}, "structure": {"cell": {"a": 12.439, "b": 3.927, "c": 7.376, "beta": 120.74}, "sites": [["Sr", "4i", 0.1944, 0, 0.7472], ["Sb", "2a", 0, 0, 0], ["O", "4i", 0.184, 0, 0.0743], ["Se", "4i", 0.4482, 0, 0.6917]], "relaxed_in": "r²SCAN", "starting_structure": "a calculated one from the Alexandria database"}, "ground_state": {"method": "r²SCAN", "program": "our DFT code", "energy_above_hull_meV_per_atom": 138, "magnetic_order": "none"}, "run_times": {"this_property": ["Our DFT code, r²SCAN single point with Bader charges (7 atoms, 640 k-points): 11 s on 16 vCPUs (AMD EPYC)."]}}